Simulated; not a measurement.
{"formula": "Mg6PtZn5", "space_group": "P2/m", "property": "relaxed structure and formation energy", "method": {"name": "r²SCAN", "program": "dft", "known_error": "On alloys and other crystals with few anions or none in our tests, it missed measured formation enthalpies by 0.05 eV per atom and volumes by 1.5% on average. Its competing phases and elements may have used any of our builds. Put on one zero, their energies agreed within 0.13 meV per atom in nine of ten, but about one magnetic run in fifty ended in another state."}, "notes": ["The values with spin–orbit coupling rest on a further run, with no atom moved. All the others leave it out.", "The hull is built from a list of measured and predicted phases of these elements, in the same method. Most of those were relaxed by a learned potential and then loosely by DFT, which in a few left the potential's cell as it was.", "In our tests the cohesive energies of 22 transition metals missed by 0.4 eV per atom on average, and a compound carries its elements' errors in proportion.", "The states at the Fermi level are averaged over about 0.1 eV.", "A label such as Mg1 counts that element's sites, in the structure's order.", "The formation energy is relative to hcp Mg, fcc Pt and hcp Zn.", "Our list of phases has no other structure of this formula, so none was compared."], "structure": {"cell": {"a": 4.667, "b": 6.301, "c": 7.233, "beta": 107.69}, "sites": [["Mg", "2i", 0, 0.2427, 0], ["Mg", "4o", 0.2904, 0.2453, 0.674], ["Pt", "1d", 0.5, 0, 0], ["Zn", "1e", 0.5, 0.5, 0], ["Zn", "2m", 0.2309, 0, 0.3348], ["Zn", "2n", 0.2247, 0.5, 0.3413]], "relaxed_in": "r²SCAN", "before_relaxation": {"source": "a calculated one from the Alexandria database", "space_group": "P2/m", "cell": {"a": 4.702, "b": 6.342, "c": 7.385, "beta": 107.89}, "sites": [["Mg", "2i", 0, 0.2419, 0], ["Mg", "4o", 0.3391, 0.2447, 0.6755], ["Pt", "1d", 0.5, 0, 0], ["Zn", "1e", 0.5, 0.5, 0], ["Zn", "2m", 0.1664, 0, 0.336], ["Zn", "2n", 0.1683, 0.5, 0.3408]]}}, "values": {"formation_energy_eV_per_atom": -0.238, "energy_above_hull_meV_per_atom": 71, "cohesive_energy_eV_per_atom": 2.18, "band_gap_eV": 0.0, "states_at_fermi_level_per_eV_per_atom": 0.27, "unenhanced_sommerfeld_coefficient_mJ_per_K2_per_mol_of_atoms": 0.64, "density_g_per_cm3": 5.47, "volume_Å3_per_atom": 16.89, "magnetic_order": "none", "formation_energy_with_spin_orbit_eV_per_atom": -0.231, "band_gap_with_spin_orbit_eV": 0.0, "states_at_fermi_level_with_spin_orbit_per_eV_per_atom": 0.27, "dimensions_of_bonding": 3, "is_polar": false, "nearest_neighbours_Å": {"Mg–Zn": 2.73, "Mg–Pt": 2.74}, "neighbours": {"Mg1": "6 Zn (2 at 2.79, 2 at 2.84 and 2 at 2.87 Å), 2 Pt at 2.79 Å and 4 Mg (3 at 3.06 and 1 at 3.24 Å)", "Mg2": "7 Zn at 2.73 to 2.87 Å, 1 Pt at 2.74 Å and 4 Mg (1 at 3.06, 2 at 3.09 and 1 at 3.21 Å)", "Pt": "8 Mg (4 at 2.74 and 4 at 2.79 Å) and 4 Zn (2 at 3.05 and 2 at 3.15 Å)", "Zn1": "8 Mg (4 at 2.77 and 4 at 2.84 Å), 2 Zn at 3.11 Å and 2 Pt at 3.15 Å", "Zn2": "8 Mg at 2.73 to 2.87 Å, 3 Zn (1 at 2.89 and 2 at 3.15 Å) and 1 Pt at 3.05 Å", "Zn3": "8 Mg at 2.80 to 2.87 Å and 4 Zn (1 at 2.88, 1 at 3.11 and 2 at 3.15 Å)"}, "lowest_mixture_of_other_formulas": [{"formula": "MgZn2", "space_group": "P6_3/mmc", "share_of_atoms": 0.625, "formation_energy_eV_per_atom": -0.165, "structure_is_from": "the Materials Project"}, {"formula": "Mg3Pt", "space_group": "P6_3cm", "share_of_atoms": 0.333, "formation_energy_eV_per_atom": -0.62, "structure_is_from": "the Materials Project"}, {"formula": "Mg", "share_of_atoms": 0.042}], "energy_above_that_mixture_meV_per_atom": 71}, "notes_on_the_results": {"notes": ["DFT reaches this structure both by itself and after a learned potential has taken the relaxation's first steps. No distortion of lower symmetry was looked for, except any that an order of spins or orbitals brings, so the crystal may be unstable against one.", "No lower state came from starting with parallel spins."]}, "run_times": {"relaxation_and_ground_state": ["The learned potential PET-MAD, first guess at the structure, which DFT may not use (12 atoms): 11 s on 4 vCPUs (AMD EPYC).", "r²SCAN single point, 3 runs (12 atoms): from 13 s (160 k-points, light settings) to 17 s (48 k-points, spin-polarised) on 4 vCPUs (AMD EPYC), summing to 45 s.", "r²SCAN single point, 2 runs (12 atoms, 160 k-points, spin-polarised, light settings): 9 to 12 s each on 16 vCPUs (AMD EPYC).", "r²SCAN relaxation, 4 runs (12 atoms): from 14 s (72 k-points, 7 steps) to 56 s (440 k-points, 11 steps) on 16 vCPUs (AMD EPYC), summing to 1.9 min.", "r²SCAN single point with band energies (12 atoms, 216 k-points, bands at 320 k-points): 15 s on 16 vCPUs (AMD EPYC).", "r²SCAN single point with density of states (12 atoms, 96 k-points, 768-point k-mesh for the density of states): 16 s on 16 vCPUs (AMD EPYC).", "r²SCAN+SOC single point with density of states (12 atoms, 96 k-points, 768-point k-mesh for the density of states): 38 s on 16 vCPUs (AMD EPYC).", "Together these used 57 vCPU-minutes."]}}